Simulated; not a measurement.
{"formula": "Cm2Ti2O5S2", "space_group": "I4/mmm", "property": "effective masses", "method": {"name": "r²SCAN without spin–orbit coupling or phonons, as the bare bands' conductivity masses, averaged over each edge's carriers at 300 K", "program": "The DFT code and BoltzTraP2 26.3.1", "known_error": "We have no test on magnets or on f bands, whose masses depend strongly on the functional."}, "notes": ["A carrier's mass is the harmonic mean over directions.", "The distance to the next band is the least at one k-point, among the states within 0.1 eV of the edge.", "The moments are held in their order, which a real crystal may have lost at 300 K. Another order, even of nearly the same energy, can halve or double a heavy mass.", "Values are capped at 50 mₑ. A heavier mass is only rough, and the interpolation's noise can make it far too light.", "In reality an actinide's 5f bands are much changed by spin–orbit coupling and by correlation, which are left out, so the figures for any edge that is made of them are only a rough guide.", "The remaining notes are on the crystal's structure and ground state.", "Nearly all the compounds of Cm from which the hull is built are copies of like elements' compounds, so a missing competing phase is likelier than usual.", "With spin–orbit coupling a gap in r²SCAN is usually too narrow, so it needn't be nearer the real one than the gap without.", "r²SCAN can choose the wrong magnetic order, or give one to a crystal that really has none."], "caution": "Some of these results are doubtful; see the notes after them.", "structure": {"cell": {"a": 3.822, "c": 23.206}, "sites": [["Cm", "4e", 0, 0, 0.3338], ["Ti", "4e", 0, 0, 0.0773], ["O", "2a", 0, 0, 0], ["O", "8g", 0, 0.5, 0.0967], ["S", "4e", 0, 0, 0.2037]], "relaxed_in": "r²SCAN", "starting_structure": "a calculated one, made by putting other elements into a structure from the Materials Project or the Crystallography Open Database, with its cell estimated from like compounds, by learned potentials and a fit to DFT's volumes"}, "values": {"electron_mass_mₑ": 0.94, "electron_masses_by_direction_mₑ": {"in the ab plane": 0.63, "along c": "over 50"}, "electron_density_of_states_mass_mₑ": 2.1, "effective_density_of_conduction_states_at_300_K_per_cm3": 7.8e+19, "distance_to_the_next_conduction_band_of_its_spin_eV": 0.02, "hole_mass_mₑ": 0.87, "hole_masses_by_direction_mₑ": {"in the ab plane": 0.58, "along c": "over 50"}, "hole_density_of_states_mass_mₑ": 2.5, "effective_density_of_valence_states_at_300_K_per_cm3": 1e+20, "distance_to_the_next_valence_band_of_its_spin_eV": 0.0}, "ground_state": {"method": "r²SCAN", "program": "dft", "energy_above_hull_meV_per_atom": 0, "magnetic_order": "antiferromagnetic"}, "notes_on_the_results": {"notes": ["Electrons: 0.63 mₑ in the ab plane and 13000 along c, with a harmonic mean of 0.94. Their density-of-states mass, with all bands and valleys, is 2.13 mₑ. At the edge's own wavevector, the next band of its spin lies 0.03 eV higher. Among the states within 0.1 eV of the edge, that vertical distance falls to about 0.02 eV.", "Holes: 0.58 mₑ in the ab plane and 270 along c, with a harmonic mean of 0.87. Their density-of-states mass, with all bands and valleys, is 2.55 mₑ. Two bands of one spin meet at the edge, to within 5 meV.", "The gap of these bands, 1.05 eV, is well under HSE06's, 1.89, so their edges may be other states than the real ones, or have other shapes.", "The magnetic cell is twice as large as the crystal's primitive cell. That folds the bands, so the next band can be the same one, brought from another wavevector.", "The remaining notes are on the crystal's structure and ground state.", "At its size, the gap in r²SCAN is typically 20 to 40% too narrow, by our tests, and can be under half the real one."]}, "run_times": {"this_property": ["r²SCAN single point with band energies, 7 runs (22 atoms, 128 k-points, spin-polarised): from 51 s (bands at 2 k-points) to 3.7 min (bands at 320 k-points) on 16 vCPUs, summing to 13 min.", "BoltzTraP2, band interpolation and Boltzmann transport (22 atoms, 10 bands, 643 irreducible k-points): 17 s on 4 vCPUs (AMD EPYC).", "Together these used 3.4 vCPU-hours."]}}